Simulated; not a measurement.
{"formula": "Y6CoBr10", "space_group": "P-1", "property": "effective masses", "method": {"name": "r²SCAN+rVV10 without spin–orbit coupling or phonons, as the bare bands' conductivity masses, averaged over each edge's carriers at 300 K", "program": "The DFT code and BoltzTraP2 26.3.1", "known_error": "We have no test on magnets or on bands as narrow as its electrons' and holes', whose masses depend strongly on the functional, and whose real carriers often hop as small polarons."}, "notes": ["A carrier's mass is the harmonic mean over directions.", "The distance to the next band is the least at one k-point, among the states within 0.1 eV of the edge.", "The moments are held in their order, which a real crystal may have lost at 300 K. Another order, even of nearly the same energy, can halve or double a heavy mass.", "Values are capped at 50 mₑ. A heavier mass is only rough, and the interpolation's noise can make it far too light.", "The remaining notes are on the crystal's structure and ground state.", "Without a U, the gap in r²SCAN+rVV10 of a compound with moments on an open d shell can be several times too narrow.", "r²SCAN+rVV10 can choose the wrong magnetic order, or give one to a crystal that really has none."], "caution": "Some of these results are doubtful; see the notes after them.", "structure": {"cell": {"a": 7.206, "b": 8.881, "c": 9.031, "alpha": 108.52, "beta": 97.37, "gamma": 105.78}, "sites": [["Y", "2i", 0.0282, 0.7109, 0.9122], ["Y", "2i", 0.1219, 0.0438, 0.7499], ["Y", "2i", 0.3666, 0.1388, 0.1801], ["Co", "1a", 0, 0, 0], ["Br", "2i", 0.0884, 0.3734, 0.8205], ["Br", "2i", 0.2037, 0.7312, 0.6424], ["Br", "2i", 0.2662, 0.0898, 0.4658], ["Br", "2i", 0.362, 0.4671, 0.278], ["Br", "2i", 0.4496, 0.8148, 0.0886]], "relaxed_in": "r²SCAN+rVV10", "starting_structure": "a calculated one from the Materials Project"}, "values": {"electron_mass_mₑ": 31, "electron_masses_by_direction_mₑ": {"at 15° from [01−1]": 19, "at 13° from a": 33, "at 17° from [111]": "over 50"}, "electron_density_of_states_mass_mₑ": 11, "effective_density_of_conduction_states_at_300_K_per_cm3": 8.6e+20, "distance_to_the_next_conduction_band_of_its_spin_eV": 0.48, "hole_mass_mₑ": 3.4, "hole_masses_by_direction_mₑ": {"at 10° from [01−1]": 2.2, "at 11° from [1−1−1]": 3.3, "at 18° from [111]": 7.1}, "hole_density_of_states_mass_mₑ": 2.8, "effective_density_of_valence_states_at_300_K_per_cm3": 1.2e+20, "distance_to_the_next_valence_band_of_its_spin_eV": 0.04}, "ground_state": {"method": "r²SCAN+rVV10", "program": "dft", "energy_above_hull_meV_per_atom": 0, "magnetic_order": "antiferromagnetic", "kind_of_order_is_decided_in_this_method": false}, "notes_on_the_results": {"notes": ["Electrons: 18.8 mₑ at 15° from [01−1], 33.3 at 13° from a and 67 at 17° from [111], with a harmonic mean of 30.6. Their density-of-states mass, with all bands and valleys, is 10.5 mₑ. At the edge's own wavevector, the next band of its spin lies 0.74 eV higher. Among the states within 0.1 eV of the edge, that vertical distance falls to about 0.48 eV.", "The gap of these bands, 0.39 eV, is well under HSE06's, 0.83, but HSE06 can overstate the gaps of such compounds, so either may be the nearer.", "The real crystal may be a metal, without these band edges.", "The magnetic cell is twice as large as the crystal's primitive cell. That folds the bands, so the next band can be the same one, brought from another wavevector.", "The remaining notes are on the crystal's structure and ground state.", "The magnetic order is undecided, since the lowest states are too close to rank with confidence. The spins lie 7.2 Å or more apart and hardly couple, so they would be paramagnetic at all but the lowest temperatures.", "The gap depends on the order: in r²SCAN+rVV10 and on the same k-points, another state, with a net moment of 1.0 μB per formula unit, has a gap that is 0.10 eV narrower."]}, "run_times": {"this_property": ["r²SCAN+rVV10 single point with band energies, 6 runs (34 atoms, 48 k-points, spin-polarised): from 40 s (bands at 1 k-point) to 5.3 min (bands at 320 k-points) on 16 vCPUs (AMD EPYC), summing to 18 min.", "BoltzTraP2, band interpolation and Boltzmann transport (34 atoms, 12 bands, 308 irreducible k-points): 4 s on 4 vCPUs (Intel Xeon).", "Together these used 4.8 vCPU-hours."]}}